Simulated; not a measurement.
{"formula": "Sc2RuSi2", "space_group": "C2/m", "property": "electric field gradients and quadrupole couplings", "method": {"name": "r²SCAN", "program": "dft", "known_error": "In our tests on 74 crystals, 83 quadrupole couplings of various elements lay typically 10% from the measured ones, and within 25% four times in five, though small ones can be far off."}, "notes": ["The gradients are for atoms at rest. Vzz is the tensor's principal value of largest size. A coupling is the size of eQVzz/h, for the isotope's tabulated quadrupole moment Q (Stone, IAEA, INDC(NDS)-0833, 2021). A site's number counts its element's sites in the structure's order."], "caution": "Some of these results are doubtful; see the notes after them.", "values": {"sites": {"Sc1": {"Vzz_1e21_V_per_m2": -2.04, "asymmetry": 0.13, "Vzz_axis": "at 78° to its shortest bond (to Si)", "isotope": "45Sc", "quadrupole_coupling_size_MHz": 10.8, "highest_NQR_line_MHz": 2.32}, "Sc2": {"Vzz_1e21_V_per_m2": -2.21, "asymmetry": 0.33, "Vzz_axis": "towards a neighbouring Si", "isotope": "45Sc", "quadrupole_coupling_size_MHz": 11.8, "highest_NQR_line_MHz": 2.49}, "Ru": {"Vzz_1e21_V_per_m2": 4.41, "asymmetry": 0.68, "isotope": "101Ru", "quadrupole_coupling_size_MHz": 49.0, "highest_NQR_line_MHz": 13.7}, "Si1": {"Vzz_1e21_V_per_m2": -2.84, "asymmetry": 0.63}, "Si2": {"Vzz_1e21_V_per_m2": 2.33, "asymmetry": 0.2}}}, "structure": {"cell": {"a": 10.064, "b": 4.072, "c": 9.494, "beta": 118.14}, "sites": [["Sc", "4i", 0.0038, 0, 0.1759], ["Sc", "4i", 0.1824, 0, 0.608], ["Ru", "4i", 0.27, 0, 0.1289], ["Si", "4i", 0.36, 0, 0.9358], ["Si", "4i", 0.4888, 0, 0.622]], "relaxed_in": "r²SCAN", "starting_structure": "a calculated one from the Materials Project"}, "ground_state": {"method": "r²SCAN", "program": "dft", "energy_above_hull_meV_per_atom": 2, "magnetic_order": "none"}, "notes_on_the_results": {"notes": ["At Ru, Si1 and Si2, a coarser mesh of k-points may change the gradient by up to a quarter, or by 0.04 × 10²¹ V/m² where it is small."]}, "run_times": {"this_property": ["r²SCAN single point with electric field gradients, 2 runs (10 atoms): 9 s (1,344 k-points) and 29 s (2,240 k-points) on 16 vCPUs."]}}